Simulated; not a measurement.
{"material": "amorphous Al₅₀Li₂₅Si₁₃P₁₂ oxide", "family": "silicate glasses and oxynitrides", "design": {"base": "Al", "second": "Si", "second_percent": 13, "third": "Li", "third_percent": 25, "fourth": "P", "fourth_percent": 12, "nitrogen": 0}, "nominal_atomic_percent": {"Al": 20.53, "Li": 10.27, "O": 58.93, "P": 4.93, "Si": 5.34}, "method": "One cell of this glass, which learned potentials quenched from the melt and DFT then relaxed. One cell's values scatter about the glass's. Springs kept the hot anions from pairing. So fast a quench leaves more disorder than a real glass has, and the composition may really crystallise or unmix. VASP then calculated the cells in r²SCAN+rVV10 at one k-point, without spin. A cell counts as relaxed if no force is over 0.15 eV/Å. A learned potential proposes how the ions follow a strain or a field, and directions in which it slides are pinned. That can leave one cell's modulus a fifth too high. The moduli are Voigt's averages, an upper bound. Neighbours are counted within 1.32 times the cation's usual distance to its three nearest anions, and their means are over the cations. The mean bond length averages each kind of bond's median. The formation energy is from the elements' crystals and molecules, whose runs had their own cutoff and k-meshes, with no correction. The electrons' responses are plain r²SCAN's. The spectrum is of independent electrons on a finer mesh, with the empty bands raised by HSE06's shift. Tauc's line is fitted where α is 30,000 to 200,000 per cm, and no gap is given where it ends well below the cells' lowest transitions. The index is at 633 nm, from ε∞ in a finite field, with that spectrum's dispersion.", "check_against_measurements": {"summary": "Against measurements on dense films and bulk glasses of oxides and oxynitrides, this method's mean error, and its root-mean-square error in a change, were: density 1% low and 5% (45 cases); Young's modulus 18% low and 21% (29 cases); index 1% high and 3% (34 cases); dielectric constant κ 3% low and 37% (76 cases); Tauc gap 13% low and 23% (31 cases, and 1 with no value). Over amorphous materials of all sorts, they were 1% high and 2% for 50 bond lengths, and 1% high and 13% for 53 coordination numbers. No formation energy or thermal conductivity was compared.", "properties": {"density": {"bar": "met", "least_change_taken_as_resolved": "12%"}, "Young's modulus": {"bar": "missed, with an error in a change of 21% (23% among films), against a bar of 11% and 64% for predicting no change", "least_change_taken_as_resolved": "26%"}, "refractive index": {"bar": "missed, with an error in a change of 4.1% among films, against a bar of 3.5% and 19% for predicting no change", "least_change_taken_as_resolved": "7%"}, "dielectric constant κ": {"bar": "missed, with an error in a change of 37% (45% among films), against a bar of 15% and 90% for predicting no change", "least_change_taken_as_resolved": "45%"}, "Tauc gap": {"bar": "missed, with an error in a change of 23%, against a bar of 9% and 39% for predicting no change", "least_change_taken_as_resolved": "26%"}, "mean bond length": {"bar": "missed, with an error in a change of 2.7% among films, against a bar of 2% and 22% for predicting no change", "least_change_taken_as_resolved": "4%"}, "mean coordination number": {"bar": "missed, with an error in a change of 13% (15% among films), against a bar of 10% and 69% for predicting no change", "least_change_taken_as_resolved": "17%"}}}, "atoms_in_the_cell": {"Al": 20, "Li": 11, "O": 60, "P": 5, "Si": 6}, "density_g_per_cm3": 2.778, "youngs_modulus_gpa": 101.133, "mean_coordination": 4.357, "mean_bond_length_angstrom": 1.823, "formation_energy_ev_per_atom": -2.955, "static_dielectric_constant": 7.272, "refractive_index": 1.599, "tauc_gap_ev": 6.336, "bulk_modulus_gpa": 70.503, "shear_modulus_gpa": 40.103, "electronic_dielectric_constant": 2.526, "hse06_gap_between_levels_at_gamma_ev": 6.133, "failures": [], "structure_from_the_learned_potential": {"cubic_cell_side_angstrom": 10.407, "positions_angstrom": {"Al": [[5.8, 1.698, 4.215], [9.059, 5.261, 2.349], [6.954, 4.975, 7.953], [9.775, 8.931, 8.467], [1.496, 8.638, 5.96], [4.196, 9.596, 7.183], [7.276, 9.436, 10.246], [1.526, 5.733, 2.088], [7.939, 7.832, 3.302], [7.57, 3.417, 3.459], [1.558, 7.411, 10.086], [6.996, 7.431, 6.309], [9.716, 8.305, 1.28], [9.156, 1.715, 5.598], [2.476, 2.961, 5.314], [3.362, 1.707, 2.768], [8.223, 0.455, 2.236], [8.82, 4.974, 5.424], [4.492, 4.195, 2.608], [4.641, 2.215, 10.274]], "Li": [[5.204, 10.056, 1.867], [5.726, 5.024, 5.191], [9.286, 9.307, 5.486], [1.733, 2.947, 9.444], [1.071, 0.621, 7.57], [0.778, 5.994, 7.93], [6.444, 6.636, 1.206], [7.101, 1.955, 8.924], [10.091, 3.171, 0.765], [2.018, 9.053, 2.085], [3.676, 9.629, 4.324]], "O": [[7.224, 5.085, 9.726], [4.204, 2.625, 1.574], [6.366, 2.657, 0.038], [8.06, 7.975, 4.991], [10.147, 5.861, 4.644], [5.518, 1.842, 5.962], [7.534, 5.675, 6.384], [8.149, 8.59, 7.49], [4.281, 0.418, 0.153], [6.254, 7.51, 2.879], [5.753, 4.846, 1.446], [8.541, 3.235, 5.022], [3.167, 9.058, 5.983], [0.485, 9.71, 1.039], [4.621, 5.702, 3.655], [1.966, 6.174, 3.73], [0.451, 7.629, 8.827], [4.437, 8.629, 8.705], [6.232, 8.012, 10.336], [1.276, 1.616, 0.248], [7.417, 1.547, 3.402], [10.314, 3.521, 9.194], [8.123, 3.84, 1.627], [5.101, 1.916, 8.386], [2.695, 8.7, 0.091], [3.551, 3.593, 9.696], [4.508, 6.148, 9.822], [1.481, 6.847, 6.116], [5.884, 9.534, 6.679], [6.128, 6.771, 7.894], [8.857, 8.679, 10.156], [4.618, 0.662, 3.495], [6.896, 10.32, 1.258], [5.825, 3.428, 3.781], [3.084, 5.124, 1.468], [0.883, 7.238, 1.329], [2.994, 0.069, 8.267], [0.213, 4.62, 2.0], [1.779, 1.354, 5.341], [8.052, 3.368, 7.968], [1.954, 0.696, 2.827], [9.922, 0.958, 4.202], [2.021, 5.767, 9.624], [9.849, 4.762, 7.049], [5.573, 4.089, 7.161], [1.08, 9.258, 4.352], [7.983, 5.163, 3.75], [9.347, 1.226, 1.017], [8.088, 0.528, 6.278], [10.117, 2.254, 7.031], [10.259, 0.204, 9.192], [3.231, 3.183, 3.764], [3.947, 8.148, 3.31], [1.597, 4.447, 5.545], [7.165, 0.109, 8.834], [8.698, 6.901, 1.926], [3.429, 2.93, 6.784], [0.248, 9.407, 6.904], [5.473, 7.246, 5.255], [8.845, 9.232, 2.643]], "P": [[4.905, 2.698, 7.099], [0.171, 0.594, 0.257], [9.601, 3.475, 7.869], [1.227, 5.819, 5.002], [5.005, 7.182, 3.781]], "Si": [[5.364, 7.333, 9.186], [1.06, 0.466, 4.165], [6.844, 4.093, 0.54], [7.301, 9.998, 7.311], [3.503, 9.775, 9.635], [3.354, 5.088, 10.238]]}}, "structure_relaxed_by_dft": {"cubic_cell_side_angstrom": 10.431, "positions_angstrom": {"Al": [[5.819, 1.705, 4.228], [9.082, 5.272, 2.344], [6.974, 4.988, 7.969], [9.793, 8.951, 8.485], [1.495, 8.664, 5.972], [4.202, 9.619, 7.204], [7.29, 9.448, 10.268], [1.537, 5.751, 2.093], [7.965, 7.858, 3.307], [7.596, 3.418, 3.467], [1.56, 7.433, 10.112], [7.02, 7.438, 6.32], [9.737, 8.327, 1.281], [9.169, 1.715, 5.627], [2.489, 2.981, 5.33], [3.366, 1.722, 2.776], [8.23, 0.455, 2.234], [8.847, 4.978, 5.432], [4.504, 4.202, 2.617], [4.648, 2.222, 10.3]], "Li": [[5.205, 10.094, 1.869], [5.731, 5.033, 5.213], [9.307, 9.35, 5.463], [1.735, 2.948, 9.466], [1.07, 0.629, 7.586], [0.78, 6.008, 7.956], [6.429, 6.654, 1.205], [7.123, 1.955, 8.946], [10.122, 3.171, 0.764], [2.006, 9.071, 2.12], [3.704, 9.648, 4.341]], "O": [[7.23, 5.098, 9.744], [4.209, 2.635, 1.577], [6.375, 2.663, 0.041], [8.075, 8.0, 5.001], [10.177, 5.865, 4.669], [5.527, 1.859, 5.975], [7.566, 5.687, 6.4], [8.162, 8.609, 7.508], [4.292, 0.423, 0.148], [6.281, 7.509, 2.895], [5.759, 4.852, 1.447], [8.564, 3.236, 5.036], [3.167, 9.081, 6.007], [0.485, 9.726, 1.036], [4.638, 5.715, 3.66], [1.962, 6.189, 3.74], [0.457, 7.655, 8.845], [4.442, 8.645, 8.722], [6.245, 8.028, 10.345], [1.267, 1.613, 0.253], [7.436, 1.548, 3.407], [10.334, 3.536, 9.211], [8.138, 3.855, 1.625], [5.11, 1.931, 8.404], [2.7, 8.72, 0.09], [3.562, 3.603, 9.722], [4.518, 6.159, 9.836], [1.483, 6.872, 6.123], [5.886, 9.563, 6.698], [6.143, 6.783, 7.901], [8.876, 8.697, 10.18], [4.626, 0.677, 3.505], [6.912, 10.33, 1.259], [5.846, 3.434, 3.782], [3.097, 5.139, 1.475], [0.885, 7.259, 1.333], [3.002, 0.07, 8.289], [0.217, 4.638, 2.002], [1.795, 1.37, 5.353], [8.074, 3.383, 7.991], [1.954, 0.711, 2.833], [9.947, 0.943, 4.25], [2.024, 5.784, 9.658], [9.877, 4.762, 7.059], [5.598, 4.094, 7.181], [1.101, 9.286, 4.356], [8.021, 5.161, 3.756], [9.368, 1.216, 1.021], [8.095, 0.531, 6.298], [10.13, 2.256, 7.059], [10.279, 0.198, 9.219], [3.242, 3.2, 3.773], [3.981, 8.164, 3.325], [1.619, 4.471, 5.562], [7.175, 0.097, 8.857], [8.733, 6.924, 1.942], [3.449, 2.951, 6.796], [0.237, 9.429, 6.914], [5.495, 7.254, 5.269], [8.866, 9.26, 2.645]], "P": [[4.92, 2.709, 7.116], [0.167, 0.586, 0.26], [9.621, 3.484, 7.887], [1.234, 5.836, 5.018], [5.03, 7.189, 3.795]], "Si": [[5.374, 7.345, 9.195], [1.069, 0.477, 4.181], [6.857, 4.103, 0.54], [7.309, 10.019, 7.327], [3.509, 9.796, 9.661], [3.363, 5.103, 10.264]]}}, "run_times": ["melt and quench on the learned potential PET-MAD-S 1.6 (with VASP's single points, to correct its pressure), 6 runs (100 to 102 atoms): 6,341 to 11,165 s each on 4 vCPUs (AMD EPYC).", "r²SCAN+rVV10 relaxation in VASP, 6 runs (100 to 102 atoms): 157 to 369 s each on 16 vCPUs (AMD EPYC, Intel Xeon).", "r²SCAN response to a field in VASP, 4 runs (100 to 102 atoms): 457 to 1,172 s each on 16 vCPUs (AMD EPYC, Intel Xeon).", "r²SCAN+rVV10 force constants in VASP, 4 runs (100 to 102 atoms): 540 to 631 s each on 16 vCPUs (AMD EPYC, Intel Xeon).", "r²SCAN+rVV10 elastic constants in VASP, with no result: 924 s on 16 vCPUs (Intel Xeon).", "HSE06 levels in VASP, 4 runs (100 to 102 atoms): 95 to 147 s each on 16 vCPUs (AMD EPYC).", "r²SCAN optical spectrum in VASP, 4 runs (100 to 102 atoms): 336 to 627 s each on 16 vCPUs (AMD EPYC, Intel Xeon).", "r²SCAN+rVV10 elastic constants in VASP, 5 runs (100 to 102 atoms): 670 to 1,472 s each on 16 vCPUs (AMD EPYC)."]}